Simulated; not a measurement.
{"formula": "Pd6Ag3Ge", "space_group": "P2_1/m", "property": "orbital make-up of the electronic states", "method": {"name": "r²SCAN, with Löwdin's projections of the states", "program": "our DFT code", "known_error": "In our tests on 61 crystals, our DFT code and VASP agreed within 0.05 eV on a centre and 1 point on a share nine times in ten, but another choice of orbitals often changes a share by 10 to 60% of itself, and typically moves a centre by 0.1 eV, or by 0.3 for an early metal's d and 0.7 for a metal's p."}, "notes": ["Our DFT code projects the states on free atoms' orbitals, made orthogonal by Löwdin's method, and our own script averages over energy, so counts and shares are approximate.", "A shell's centre is the mean energy of the middle 80% of its filled states, over all its element's atoms, and its marks are the means around their 10% and 90% points. Its count includes its share of the bonds, so a formally empty shell has one too.", "Energies are from the Fermi level, and states are counted down to −12 eV, or −17 for Ge 4s and Ge 4p. A shell may have gaps between its marks, so its centre is a mean and needn't be a level. Weight in a distant band can pull a mark far out, and the centre too.", "Densities of states are of both spins, and are converged to about 5%, except beside narrow peaks and in dips. Those at the Fermi level are averaged over about 0.1 eV, so beside a steep edge they take in its tail.", "The rest of the states lies in shells that aren't named, such as most elements' outer s, or in no orbital, as between the atoms. Most metals' empty p shells aren't projected on, so their neighbours' counts and shares take in part of that weight."], "structure": {"cell": {"a": 8.64, "b": 4.049, "c": 8.992, "beta": 95.56}, "sites": [["Pd", "2e", 0.0418, 0.25, 0.3909], ["Pd", "2e", 0.1621, 0.25, 0.6826], ["Pd", "2e", 0.2295, 0.25, 0.9853], ["Pd", "2e", 0.4544, 0.25, 0.5962], ["Pd", "2e", 0.6425, 0.25, 0.2081], ["Pd", "2e", 0.8994, 0.25, 0.8455], ["Ag", "2e", 0.3349, 0.25, 0.2881], ["Ag", "2e", 0.5587, 0.25, 0.9027], ["Ag", "2e", 0.7537, 0.25, 0.517], ["Ge", "2e", 0.911, 0.25, 0.1374]], "relaxed_in": "r²SCAN", "starting_structure": "a calculated one from the Alexandria database"}, "values": {"filled_shells": {"Pd 4d": {"electrons_per_atom": 9.4, "centre_eV": -2.48, "lower_mark_eV": -4.8, "upper_mark_eV": -0.8}, "Ag 4d": {"electrons_per_atom": 9.8, "centre_eV": -4.25, "lower_mark_eV": -5.4, "upper_mark_eV": -2.2}, "Ge 4s": {"electrons_per_atom": 1.4, "centre_eV": -9.34, "lower_mark_eV": -10.6, "upper_mark_eV": -2.3}, "Ge 4p": {"electrons_per_atom": 2.6, "centre_eV": -4.46, "lower_mark_eV": -6.0, "upper_mark_eV": -1.2}}, "states_at_the_fermi_level_per_eV_per_atom": 0.38, "mean_states_per_eV_per_atom_in_ranges_from_the_fermi_level": {"−1.5 to 0 eV": 1.25, "−0.3 to 0 eV": 0.49, "0 to 0.3 eV": 0.3, "0 to 1.5 eV": 0.29}, "shares_at_the_fermi_level_percent": {"Pd 4d": 58, "Ge 4p": 9, "Ag 4d": 5, "Ge 4s": 2, "the rest": 26}, "states_at_the_fermi_level_per_eV_per_atom_of_its_element": {"Pd 4d": 0.37, "Ag 4d": 0.064, "Ge 4s": 0.078, "Ge 4p": 0.34}}, "ground_state": {"method": "r²SCAN", "program": "our DFT code", "energy_above_hull_meV_per_atom": 19, "magnetic_order": "none"}, "notes_on_the_results": {"notes": ["Within 1.5 eV of the Fermi level the density of states, per eV and atom and averaged over about 0.1 eV, is highest (1.90) at −1.45 eV. Within 1.5 eV of the Fermi level it is lowest (0.25) at +1.20 eV."]}, "run_times": {"this_property": ["Our DFT code, r²SCAN single point with density of states (20 atoms, 144 k-points, 1,024-point k-mesh for the density of states): 2.8 min on 16 vCPUs (Intel Xeon)."]}}